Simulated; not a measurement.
{"formula": "Sc2PdCu", "space_group": "Fm-3m", "property": "optical response and colour of a metal", "method": {"name": "r²SCAN", "program": "dft", "known_error": "In our tests on 21 metals, its reflectance near 633 nm missed the measured one by 4 percentage points in the median, but by 19 to 28 in copper, TiN and AuAl₂, and in an earlier test by 38 in VN."}, "notes": ["The spectrum is that of independent particles, without local fields or spin–orbit coupling. The free electrons' damping isn't calculated, but taken as 0.1 eV. The transitions between bands are smeared by 0.1 eV, and their lifetimes, which would smooth peaks and dips, are left out.", "A reflectance is a flat surface's at normal incidence, and the colour is that of its mirror reflection in daylight. They and ε are means over polarisations. The film is free-standing and has that mean ε, and the sunlight is AM1.5G. The sphere is far smaller than the wavelength, and a value for a range is a mean over photon energy. The dip is the lowest clear local minimum from 390 to 750 nm, and its place is only rough.", "r²SCAN puts the filled d bands of Cu too high, so any transitions from them begin too low, in a true metal by some tenths of an eV.", "The lowest plasmon is taken as the first energy at which ε₁ rises through zero with an ε₂ under 2, or under 5 if that zero is sharp. The strongest peak of energy loss can lie far higher. Over 8 eV ε₁ often grazes zero, so the plasmon can be many eV wide, and another zero could have counted. Its energy hasn't been tested against measurement."], "values": {"unscreened_plasma_energy_of_free_electrons_eV": 5.83, "lowest_plasmon_eV": 12.42, "interband_onset_eV": null, "reflectance_percent": {"450 nm": 24, "550 nm": 38, "633 nm": 56, "650 nm": 59}, "permittivity_at_633_nm": {"ε1": -4.5, "ε2": 5.6}, "dip_in_reflectance": {"wavelength_nm": 480, "reflectance_percent": 23}, "interband_ε2": {"0.5 eV": 43, "0.75 eV": 14, "1 eV": 8.8, "1.25 eV": 7.9, "1.5 eV": 6.2, "2 eV": 4.9, "3 eV": 6.0, "5 eV": 9.9}, "plasmonic_quality_−ε1/ε2_at_633_nm": 0.81, "colour_CIELAB": {"L*": 68, "a*": 12, "b*": 21, "C*": 24}, "sunlight_absorbed_by_an_opaque_piece_percent": 38, "daylight_through_a_10_nm_film_percent": 60, "absorption_of_a_small_sphere_in_water_um2_per_um3": {"400 to 700 nm": 29, "700 to 1350 nm": 7.6}, "mean_interband_ε2_from_800_to_2500_nm": 12}, "structure": {"cell": {"a": 6.538}, "sites": [["Sc", "8c", 0.25, 0.25, 0.25], ["Pd", "4a", 0, 0, 0], ["Cu", "4b", 0.5, 0.5, 0.5]], "relaxed_in": "r²SCAN", "starting_structure": "a calculated one from the Alexandria database"}, "ground_state": {"method": "r²SCAN", "program": "dft", "energy_above_hull_meV_per_atom": 4, "magnetic_order": "none"}, "notes_on_the_results": {"notes": ["The mean ε₁ first rises through zero at 2.39 eV, but with an ε₂ of 4.5 that is too damped to count as a plasmon. With such a loss a zero counts only if its width is under a fifth of its energy, and this one's width is 0.85 eV. The lowest zero that is sharp, or has little loss, is the plasmon at 12.42 eV.", "Up to 8 eV, the mean ε₂ of the transitions between bands has a local peak of 12 at 4.6 eV. It is already over 1 at 0.3 eV, the lowest energy that is looked at, so no onset is given. A clear window, in which it stays under 1 just above the plasmon, is looked for only where the plasmon lies under 5 eV.", "Between 0.5 and 5 eV, a small sphere of it in water absorbs with its most prominent peak at 2.07 eV, where its cross-section for each volume is 42 μm² per μm³ and ε is −2.9 + 5.2i. The sphere's plasmon needs ε₁ near −3.5 and a small ε₂."]}, "run_times": {"this_property": ["r²SCAN single point with independent-particle optics (4 atoms, 1,024 k-points, 68 bands, k·p interpolation between the k-points): 23 s on 4 vCPUs (AMD EPYC)."]}}